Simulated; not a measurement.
{"formula": "Mg2Ir3Zn", "space_group": "P6_3/mmc", "property": "electric field gradients and quadrupole couplings", "method": {"name": "r²SCAN", "program": "dft", "known_error": "These runs use the DFT code's usual PAW data, as the ground state did."}, "notes": ["The gradients are for atoms at rest. Vzz is the tensor's principal value of largest size. A coupling is the size of eQVzz/h, for the isotope's tabulated quadrupole moment Q (Stone, IAEA, INDC(NDS)-0833, 2021).", "Spin–orbit coupling is left out, which can move the gradients at and beside Ir. In our tests it moved some heavy elements' by next to nothing, and Bi's in Bi₂Se₃ by over half.", "The gradients are those of the magnetic state, whose order, uneven filling of the orbitals or slight distortion can give a site a gradient or an asymmetry that the structure's symmetry forbids. Where it makes a site's atoms differ, the largest is given. An NQR line leaves out the hyperfine field of that order, which would split it."], "caution": "Some of these results are doubtful; see the notes after them.", "values": {"sites": {"Mg": {"Vzz_1e21_V_per_m2": -0.79, "asymmetry": 0.0, "isotope": "25Mg", "quadrupole_coupling_size_MHz": 3.78, "highest_NQR_line_MHz": 1.14}, "Ir": {"Vzz_1e21_V_per_m2": -28.2, "asymmetry": 0.15, "Vzz_axis": "at right angles to c", "isotope": "191Ir", "quadrupole_coupling_size_MHz": 556, "highest_NQR_line_MHz": 279}, "Zn": {"Vzz_1e21_V_per_m2": -8.89, "asymmetry": 0.0, "isotope": "67Zn", "quadrupole_coupling_size_MHz": 26.2, "highest_NQR_line_MHz": 7.87}}}, "structure": {"cell": {"a": 5.274, "c": 7.966}, "sites": [["Mg", "4f", "1/3", "2/3", 0.0684], ["Ir", "6h", 0.8281, 0.6562, 0.25], ["Zn", "2a", 0, 0, 0]], "relaxed_in": "r²SCAN", "starting_structure": "a calculated one from the Open Quantum Materials Database"}, "ground_state": {"method": "r²SCAN", "program": "dft", "energy_above_hull_meV_per_atom": 94, "magnetic_order": "antiferromagnetic", "kind_of_order_is_decided_in_this_method": false}, "notes_on_the_results": {"notes": ["Among the atoms of Ir, Vzz lies along 3 different directions.", "By Löwdin's projections in the DFT code, Ir's d orbitals hold 8.31 electrons, and dxy + dx²−y² − (dxz + dyz)/2 − dz² is +0.39, with z along the axis of Vzz. These counts move charge from anions to cations, so they compare only between sites with like neighbours, and to about 0.03 electron. A positive imbalance makes Vzz more positive, but uneven p orbitals, which aren't counted, often outweigh it.", "The gradient at Ir is less sure than the known error says.", "At Mg and Zn, a coarser mesh of k-points may change the gradient by up to a quarter, or by 0.04 × 10²¹ V/m² where it is small.", "The remaining notes are on the crystal's structure and ground state.", "The magnetic order is undecided, since the lowest states are too close to rank with confidence. DFT often gives a metal weak moments that the real one lacks, so this one's may not be real.", "The moments vanish in a run with spin–orbit coupling, so the magnetic order that is given may exist only without it."]}, "run_times": {"this_property": ["r²SCAN single point with electric field gradients (24 atoms, 576 k-points, spin-polarised): 3.5 min on 16 vCPUs (Intel Xeon).", "r²SCAN single point with electric field gradients on a coarser k-mesh as a check (24 atoms, 400 k-points, spin-polarised): 1.9 min on 16 vCPUs (Intel Xeon).", "r²SCAN single point (24 atoms, 400 k-points, spin-polarised): 94 s on 16 vCPUs (Intel Xeon).", "Together these used 1.8 vCPU-hours."]}}